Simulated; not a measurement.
{"formula": "ScV3O9", "space_group": "C2/c", "property": "Bader charges", "method": {"name": "r²SCAN, with Bader's analysis of the density", "program": "our DFT code", "known_error": "In our tests on over 100 crystals, our DFT code's and VASP's mean charges of an element differed by 0.01 e in the median, and by about 0.3 e at most, in perchlorates, where our DFT code's match a calculation with all the electrons."}, "notes": ["Sites are numbered by element in the order of the structure's list, and are given only where an element's atoms differ by 0.05 e or more.", "A Bader charge is not an oxidation state: in a salt it's usually smaller, and in an alloy it also counts how the atoms share the space.", "Our own script averages the atoms' charges, and gives any maximum of the density on a bond between two like atoms of a non-metal or metalloid to those atoms.", "The remaining notes are on the crystal's structure and ground state.", "In our tests on thirteen oxides of pentavalent V, the gap in r²SCAN was from 13% narrower than the measured one to 30% wider, and more often wider."], "structure": {"cell": {"a": 14.39, "b": 7.134, "c": 10.293, "beta": 125.99}, "sites": [["Sc", "4c", 0.25, 0.25, 0], ["V", "4e", 0, 0.4683, 0.25], ["V", "8f", 0.1172, 0.1023, 0.1774], ["O", "4a", 0, 0, 0], ["O", "8f", 0.0698, 0.3236, 0.1935], ["O", "8f", 0.0976, 0.3986, 0.9019], ["O", "8f", 0.1575, 0.0309, 0.8341], ["O", "8f", 0.2251, 0.1281, 0.1627]], "relaxed_in": "r²SCAN", "starting_structure": "a calculated one from the Alexandria database"}, "values": {"mean_charges_e": {"Sc": 2.19, "V": 2.31, "O": -1.01}, "charges_of_unlike_sites_e": {"O1": -1.05, "O2": -1.04, "O3": -1.0, "O4": -1.0, "O5": -0.99}, "mean_basin_volumes_Å3": {"Sc": 8.5, "V": 7.8, "O": 18.4}}, "ground_state": {"method": "r²SCAN", "program": "our DFT code", "energy_above_hull_meV_per_atom": 0, "magnetic_order": "none"}, "notes_on_the_results": {"notes": ["The basins leave out 8% of the cell, where the density is under 0.001 electrons per bohr³."]}, "run_times": {"this_property": ["Our DFT code, r²SCAN single point with Bader charges (26 atoms, 108 k-points): 18 s on 16 vCPUs (AMD EPYC)."]}}